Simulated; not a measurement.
{"formula": "Ba4Bi5As2", "space_group": "P2/m", "property": "Bader charges", "method": {"name": "r²SCAN+rVV10, with Bader's analysis of the density", "program": "our DFT code", "known_error": "In our tests on over 100 crystals, our DFT code's and VASP's mean charges of an element differed by 0.01 e in the median, and by about 0.3 e at most, in perchlorates, where our DFT code's match a calculation with all the electrons."}, "notes": ["A Bader charge is not an oxidation state: in a salt it's usually smaller, and in an alloy it also counts how the atoms share the space.", "Our own script averages the atoms' charges, and gives any maximum of the density on a bond between two like atoms of a non-metal or metalloid to those atoms.", "Electrons between the atoms, as in an electride, count as an atom's unless the density has a maximum there.", "The values leave out spin–orbit coupling."], "structure": {"cell": {"a": 8.155, "b": 4.949, "c": 9.657, "beta": 96.38}, "sites": [["Ba", "2m", 0.2684, 0, 0.5823], ["Ba", "2m", 0.2864, 0, 0.1385], ["Bi", "1b", 0, 0.5, 0], ["Bi", "2n", 0.031, 0.5, 0.3334], ["Bi", "2n", 0.348, 0.5, 0.8616], ["As", "2n", 0.4234, 0.5, 0.3821]], "relaxed_in": "r²SCAN+rVV10", "starting_structure": "a calculated one from the Alexandria database"}, "values": {"mean_charges_e": {"Ba": 1.27, "Bi": -0.65, "As": -0.92}, "mean_basin_volumes_Å3": {"Ba": 29.2, "Bi": 41.7, "As": 31.1}}, "ground_state": {"method": "r²SCAN+rVV10", "program": "our DFT code", "energy_above_hull_meV_per_atom": 40, "magnetic_order": "none"}, "notes_on_the_results": {"notes": ["The remaining notes are on the crystal's structure and ground state.", "Spin–orbit coupling takes the ground state's density of states at the Fermi level from 0.38 to 0.30 per eV per atom."]}, "run_times": {"this_property": ["Our DFT code, r²SCAN+rVV10 single point with Bader charges (11 atoms, 240 k-points): 22 s on 16 vCPUs (AMD EPYC)."]}}